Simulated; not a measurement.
{"formula": "EuSi2", "space_group": "I4_1/amd", "property": "surface energy and work function", "of": {"face": "(0 0 1)", "termination": "half a plane of Eu, with Si at 1.15 Å beneath it as cut"}, "method": {"name": "r²SCAN on a slab", "program": "dft", "known_error": "In our r²SCAN tests on four faces of Fe and Ni, work functions were 0.25 to 1.0 eV too low, and Fe's mean surface energy matched measurement; other magnets' are untested."}, "notes": ["The slab was started in the crystal's magnetic order, and no other was tried at the face.", "The surface stress is rough: in our test on one face of a metal, it went from 0.8 to 1.9 N/m with the mesh and the thickness.", "The moments are sizes, for each element's outermost atoms, however deep those lie. Each is within a sphere whose radius is about 0.4 of its atom's shortest bond, so a change in that bond at the face changes the value by that alone.", "The cut leaves half of one plane on each side, and a face that ends in a whole plane can have very different values.", "The cut breaks 32.8 Eu–Si (3.10 to 3.24 Å) and 5.5 Si–Si (2.30 Å) bonds per nm², for the two new faces together.", "The slab is bare and stoichiometric. A learned potential (PET-OMat) chose its cut and starting positions, from which r²SCAN relaxed it. A reconstruction may have been missed, and no other thickness was tried.", "The remaining notes are on the crystal's structure and ground state.", "r²SCAN puts Eu's filled 4f levels too high, which narrows the gap of a compound of divalent Eu or closes it, and its volume can be 5% too small. It also binds trivalent Eu too weakly, by about 0.6 eV for each Eu atom beyond its usual error, in our test against measurement.", "r²SCAN can choose the wrong magnetic order in a metal."], "caution": "The crystal's structure or ground state is in some doubt; see the notes after the results.", "values": {"surface_energy_J_per_m2": 1.18, "work_function_eV": 2.61, "tensile_surface_stress_averaged_over_directions_N_per_m": 2.8, "outer_atoms_move_out_from_slab_middle_A": {"Eu": -0.06}, "moment_within_spheres_of_topmost_atoms_μB": {"Eu": 6.85}, "their_moment_within_spheres_in_the_crystal_μB": {"Eu": 6.73}}, "structure": {"origin_choice": 2, "cell": {"a": 4.274, "c": 13.635}, "sites": [["Eu", "4a", 0, 0.75, 0.125], ["Si", "8e", 0, 0.25, 0.2906]], "relaxed_in": "r²SCAN", "starting_structure": "a measured one from the Crystallography Open Database", "slab": {"atoms": 48, "thickness_A": 13.6, "surface_cell": {"a": 8.55, "b": 8.55, "gamma": 90.0}}}, "ground_state": {"method": "r²SCAN", "program": "dft", "energy_above_hull_meV_per_atom": 0, "magnetic_order": "antiferromagnetic"}, "notes_on_the_results": {"notes": ["Another cut of this face gives 1.2 J/m².", "The remaining notes are on the crystal's structure and ground state.", "Learned potentials relaxed some other structures of this formula and put them higher, and DFT didn't calculate them, so one may still be lower."]}, "run_times": {"this_property": ["The learned potential PET-OMat, first guess at the structure, which DFT may not use (12 atoms): 7 s on 4 vCPUs (AMD EPYC).", "The learned potential PET-OMat, screening and relaxations of candidate slabs, 3 runs (at most 96 atoms): from 28 s (1 face) to 3.8 min (12 faces) on 16 vCPUs (AMD EPYC), summing to 5.1 min.", "r²SCAN relaxation in a fixed cell, 4 runs (spin-polarised, cell with vacuum): from 62 s (24 atoms, 45 k-points, 5 steps) to 1.7 min (48 atoms, 25 k-points, 4 steps) on 16 vCPUs (AMD EPYC), summing to 5.2 min.", "r²SCAN single point, 8 runs (spin-polarised): from 52 s (12 atoms, 910 k-points) to 2.1 min (24 atoms, 490 k-points) on 16 vCPUs (AMD EPYC), summing to 11 min.", "Together these used 5.7 vCPU-hours.", "These runs were for 4 cuts of its faces together."]}}